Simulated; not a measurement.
{"formula": "MgH2", "space_group": "Pbcn", "property": "spin–orbit splittings at the band edges", "method": {"name": "r²SCAN with spin–orbit coupling", "program": "dft", "known_error": "In our tests on 11 semiconductors with no atom heavier than tellurium, r²SCAN's split-off energies were typically 5% under the measured ones (in Carrier and Wei, arXiv:cond-mat/0403409), while its gaps are usually too narrow, and its spin splittings have had only one test against measurement (Sakano et al., arXiv:1205.3005)."}, "notes": ["The bands, and so the gap, were made self-consistent with spin–orbit coupling, with no atom moved.", "The crystal has an inversion, which with time reversal keeps every level twofold, so no band's spins are split.", "Coordinates of k are in the reciprocal axes of the conventional cell.", "The remaining notes are on the crystal's structure and ground state.", "The gap in r²SCAN is typically 20 to 30% too narrow, by our tests."], "values": {"r²SCAN_gap_without_the_coupling_eV": 4.29, "r²SCAN_gap_with_the_coupling_eV": 4.29, "valence_top_at": "Γ", "conduction_bottom_at": "near k = (0.35, 0, 0)", "valence_spin_splitting_meV": 0, "valence_spin_splitting_coefficient_α_eV_Å": 0, "conduction_spin_splitting_meV": 0, "conduction_spin_splitting_coefficient_α_eV_Å": 0}, "structure": {"cell": {"a": 4.474, "b": 5.402, "c": 4.903}, "sites": [["Mg", "4c", 0, 0.1658, 0.25], ["H", "8d", 0.2281, 0.1099, 0.5804]], "relaxed_in": "r²SCAN", "starting_structure": "a calculated one from the Materials Project"}, "ground_state": {"method": "r²SCAN", "program": "dft", "energy_above_hull_meV_per_atom": 0, "magnetic_order": "none"}, "notes_on_the_results": {"notes": ["Without the coupling, neither edge is a threefold level that lies clear of the other bands, so no split-off energy is given."]}, "run_times": {"this_property": ["r²SCAN+SOC single point with band energies (12 atoms, 96 k-points, with a search for the band edges over many further k-points): 6 s on 16 vCPUs (AMD EPYC)."]}}